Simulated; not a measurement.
{"material": "amorphous Al₅₄Hf₄₆ oxynitride with 31% N", "nominal_atomic_percent": {"Al": 21.62, "Hf": 18.42, "N": 18.59, "O": 41.38}, "how_its_cells_were_made": "The learned potential PET-MAD-S 1.6 cooled 6 melts of about 100 atoms (starting temperature 4000 to 4400 K) at 89 to 98 K/ps, with its pressure corrected to DFT's, to 45% of their starting temperature, and then to 300 K in a few ps. VASP, in r²SCAN+rVV10 without spin, then relaxed each glass's atoms and volume at 0 K. Springs kept the hot anions from pairing. So fast a quench leaves more disorder than a real glass has, and the composition may really crystallise or unmix.", "cell": "Number 5 of 6. One cell's values scatter about the glass's.", "atoms_in_the_cell": {"Al": 22, "Hf": 18, "N": 18, "O": 42}, "structure": {"method": "A learned potential's quench, last relaxed in r²SCAN+rVV10 by our DFT code.", "cubic_cell_side_angstrom": 10.521, "positions_angstrom": {"Al": [[1.92, 9.08, 5.65], [9.19, 3.63, 6.79], [7.26, 1.12, 6.53], [5.35, 0.43, 8.94], [2.02, 3.36, 6.09], [5.89, 10.35, 4.04], [0.18, 8.82, 0.61], [7.44, 2.26, 9.06], [4.97, 2.59, 6.02], [6.55, 6.36, 4.71], [5.09, 7.43, 7.92], [9.94, 1.65, 4.82], [2.1, 6.45, 7.19], [9.56, 9.83, 6.89], [4.07, 7.82, 4.12], [10.25, 3.13, 9.42], [6.47, 6.34, 0.05], [4.79, 10.08, 6.37], [9.03, 6.83, 3.36], [10.52, 4.02, 3.88], [7.3, 8.4, 6.12], [0.23, 9.72, 3.28]], "Hf": [[2.78, 1.52, 3.92], [6.77, 4.93, 7.37], [1.32, 6.77, 2.65], [4.68, 5.07, 2.3], [5.35, 9.14, 1.3], [8.03, 9.48, 9.62], [9.8, 6.29, 9.12], [7.33, 3.45, 3.93], [2.54, 0.47, 0.72], [1.19, 0.97, 8.47], [5.99, 1.76, 1.45], [8.42, 4.3, 1.13], [3.01, 9.12, 8.85], [9.64, 1.51, 1.4], [1.62, 3.69, 1.0], [3.05, 6.3, 10.46], [3.89, 2.92, 8.84], [10.14, 6.79, 5.94]], "N": [[8.96, 5.47, 7.32], [3.32, 7.05, 8.43], [10.32, 3.72, 2.04], [10.12, 8.12, 2.47], [0.02, 5.86, 4.1], [8.16, 7.33, 4.89], [7.8, 2.51, 2.16], [5.01, 9.27, 8.14], [2.62, 5.28, 1.96], [1.07, 2.56, 4.71], [8.69, 2.75, 10.25], [3.45, 0.85, 9.4], [0.87, 1.97, 10.35], [7.55, 3.02, 7.43], [9.11, 3.32, 4.93], [4.96, 6.24, 3.86], [3.1, 4.31, 10.01], [6.56, 9.99, 5.71]], "O": [[7.26, 0.58, 8.38], [1.55, 4.91, 6.63], [2.38, 2.16, 2.06], [2.06, 9.99, 7.21], [3.53, 3.05, 5.14], [4.8, 6.74, 0.86], [3.58, 9.0, 0.33], [9.0, 0.75, 6.03], [6.85, 8.12, 0.23], [4.38, 0.59, 4.76], [4.92, 3.88, 7.33], [9.54, 8.13, 9.94], [9.02, 10.38, 0.51], [10.47, 8.93, 5.68], [6.07, 7.08, 6.45], [6.0, 6.2, 8.85], [0.24, 4.74, 9.95], [1.65, 10.31, 4.32], [5.06, 1.24, 7.22], [6.47, 2.09, 5.14], [0.87, 10.23, 1.68], [8.21, 5.83, 10.31], [5.28, 8.82, 3.31], [6.62, 0.17, 2.49], [5.77, 2.34, 9.78], [1.35, 9.78, 9.85], [8.35, 8.65, 7.53], [6.31, 4.78, 0.98], [1.3, 7.25, 0.53], [5.23, 3.13, 2.79], [7.95, 5.39, 2.97], [0.57, 7.12, 7.85], [2.43, 2.41, 7.52], [10.41, 2.73, 7.73], [3.78, 8.77, 5.61], [6.66, 4.76, 5.4], [6.17, 10.52, 0.0], [4.24, 0.51, 1.84], [2.61, 8.04, 3.19], [1.79, 7.29, 5.68], [9.75, 0.69, 3.36], [9.96, 0.03, 8.38]]}}, "density": {"method": "The volume that VASP's r²SCAN+rVV10 gave after the learned potential's quench.", "known_error": "It was 4% from the measured density (root mean square) in 45 oxide glasses and dense films.", "g_per_cm3": 6.75}, "thermal_conductivity": {"method": "Calculated by the harmonic theory of Allen and Feldman, in r²SCAN+rVV10 without spin, by our plane-wave PAW DFT code. That relaxed the cell's atoms again at its volume, to 0.003 eV/Å, and found its force constants by perturbation theory, at 500 eV and Γ. They were interpolated to 4×4×4 wavevectors, with the long-ranged forces of the Born charges. A mode's diffusivity sums its couplings to the others by the heat flux, and we gave that sum's delta function a Gaussian's standard deviation of 1.4 meV, which is four spacings of the lower half of the modes. The modes have Bose–Einstein statistics, and the structure is frozen at every temperature. Anharmonicity, the long free paths of sound waves, any electrons' heat and a film's interfaces are left out.", "known_error": "It usually reads low, and it failed its check on films. For about 55 bulk oxide glasses at room temperature, it gave a median 0.8 of the measured value, and 0.65 to 1.1 for eight in ten. About a quarter of those were measured as diffusivities, which we multiplied by our own heat capacities. For 19 oxide and nitride films the median was 0.8 too, but that range was 0.5 to 1.6, and it predicted the changes between one laboratory's films no better than assuming none. In–Zn and In–Ga–Zn oxides read 0.45 to 0.75, and no oxide of Hf or Zr could be checked. Other temperatures are nearly unchecked, and the cold values can be much lower still, as Si₃N₄'s was at 100 K.", "at_300_k_w_per_m_k": 0.841, "along_x_y_and_z_at_300_k_w_per_m_k": [0.868, 0.861, 0.792], "by_temperature_w_per_m_k": {"100 K": 0.35, "150 K": 0.518, "200 K": 0.655, "250 K": 0.761, "300 K": 0.841, "400 K": 0.944, "500 K": 1.0, "600 K": 1.04}}, "dielectric_response": {"method": "Perturbation theory in r²SCAN+rVV10 by our DFT code, on a shifted 2×2×2 mesh, with the ions' part from the harmonic modes at Γ. One soft mode can dominate that part in a cell.", "known_error": "These weren't themselves checked against measurements. In 356 oxide cells both constants were a median 2% above those of a method in VASP, whose static constant erred by about 25% against measured oxides. That one was 1.6 to 1.8 times too high for five of nine films with much La or Zr, and only 0.4 to 0.6 of the four highest measured constants, those of Nb₂O₅, SrTa₂O₆, LaLuO₃ and a bismuth borate.", "electronic_dielectric_constant": 4.31, "static_dielectric_constant": 24.0, "mean_born_charges_e": {"Al": 2.88, "Hf": 4.62, "N": -2.77, "O": -2.3}}, "run_times": ["r²SCAN+rVV10 relaxation, perturbation theory with a field and Allen–Feldman sums in our DFT code (100 atoms): 577 s on 16 vCPUs (AMD EPYC)."]}